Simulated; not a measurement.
{"fragment": "F2", "formula": "F2", "face": "PtSi(011)", "about": "Part of a network of reactions for the thermal atomic layer deposition of PtSi on itself. The slab was cut from the crystal at rev-vdW-DF2's lattice (a = 5.657, b = 3.626, c = 5.967 Å), and is 8.2 Å thick, with its lowest 50% of atoms held and Si outermost. In rev-vdW-DF2 it had the lowest surface energy of 37 endings of 9 low-index faces that aren't polar, each in its smallest cell, at chemical potentials midway between those of the film's equilibria with its two neighbouring solids. In rev-vdW-DF2's tests of this slab with Cl, CO and an adatom, a finer k-mesh than the energies' moved an energy of adsorption by up to 0.02 eV (1.4%), and more held layers by 0.11 eV (9.7%), where the percentages are of those energies' mean size.", "method": "Plane-wave PAW DFT. rev-vdW-DF2 made the structures and vibrations, from starts that learned potentials proposed, and r²SCAN+rVV10, optB88-vdW and RPBE are single points on those structures. optB88-vdW is close kin to rev-vdW-DF2, so their agreement shows little, and RPBE has no dispersion, so it binds large fragments too weakly. A star marks what is adsorbed. Each fragment is alone in its cell on a clean face, where a film that grows is crowded and rough. Energies are electronic, with no zero-point energy unless they say so. The slab is Pt48Si48, with its lowest 48 atoms held, in a cell of 1.58 nm² by 25 Å, with a dipole correction. Its k-mesh is 2×2 shifted for structures and 2×2 shifted for energies, which are extrapolated from a Gaussian smearing of 0.2 eV. Each energy had a search for lower electronic states. rev-vdW-DF2's also tested for a magnet, and the other methods have spin only where it found one. Free molecules and solids were relaxed in rev-vdW-DF2 too, in cells and meshes of their own, and each method has one cutoff for them and the slab. Atoms count as bonded within 1.22 times the sum of their covalent radii plus 0.1 Å, and hollows of different stacking aren't told apart. Wavenumbers are with the slab held still, so by the reduced mass the stretch of a bond to one of its atoms is too low, by up to about half where that atom is much the lighter.", "search": "The learned potential PET-MAD relaxed 40 starts, which were made by docking it at random sites. Another learned potential relaxed 48 more starts. DFT relaxed 4 of the proposed structures.", "known_errors": ["Against 9 binding energies of H, O and small molecules on Ru, Rh and Ir, derived from measurements, the mean absolute error was 0.33 eV (29% of the mean size) in rev-vdW-DF2, 0.49 (43%) in r²SCAN+rVV10, 0.33 (29%) in optB88-vdW and 0.29 (25%) in RPBE. In rev-vdW-DF2, all of them were too strong. RPBE's error is mostly that of NH₃ and two alkanes, which it binds too weakly or not at all. In rev-vdW-DF2, 7 differences between them of over 0.2 eV (0.61 on average) were 25% off, and 100% had the right sign. So rev-vdW-DF2 missed our pass mark (0.2 eV and 25%, with differences under 50% off and 85% right in sign). Trends between faces are barely tested. No measured case had a halogen, a precursor or a large ligand, or was on Mo or a compound.", "A random 75 early fragments were searched again, about three times as hard and from another seed. In rev-vdW-DF2 that found a state over 0.1 eV lower (3% of a mean formation energy) in 6 of them, by at most 0.8 eV. The larger ones among them had had about 50 to 65 starts on PET-MAD, where later ones have 112."], "first_starts_that_became_something_else_on_PET-MAD": {"2 F*": 40}, "outcome": "No minimum was found in which it stays whole. In rev-vdW-DF2 the lowest of its starts relaxed to 2 F*.", "run_times": ["a search for a fragment's poses with the learned potential PET-MAD (98 atoms): 156 s on 16 vCPUs (AMD EPYC).", "relaxations with a learned potential, and not DFT (98 atoms): 9 s on one shared H100.", "rev-vdW-DF2 relaxation of a slab, 5 runs (96 to 98 atoms): 43 to 400 s each on 16 vCPUs (AMD EPYC, Intel Xeon).", "rev-vdW-DF2 single point on a slab, with a search for lower electronic states, 2 runs (96 atoms): 25 to 295 s each on 16 vCPUs (AMD EPYC).", "r²SCAN+rVV10 single point on a slab, with a search for lower electronic states (96 atoms): 137 s on 16 vCPUs (AMD EPYC).", "optB88-vdW single point on a slab, with a search for lower electronic states (96 atoms): 42 s on 16 vCPUs (AMD EPYC).", "RPBE single point on a slab, with a search for lower electronic states (96 atoms): 25 s on 16 vCPUs (AMD EPYC)."]}